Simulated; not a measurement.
{"formula": "NiRhPdGa", "space_group": "F-43m", "property": "Bader charges", "method": {"name": "r²SCAN, with Bader's analysis of the density", "program": "our DFT code", "known_error": "In our tests on over 100 crystals, our DFT code's and VASP's mean charges of an element differed by 0.01 e in the median, and by about 0.3 e at most, in perchlorates, where our DFT code's match a calculation with all the electrons."}, "notes": ["A Bader charge is not an oxidation state: in a salt it's usually smaller, and in an alloy it also counts how the atoms share the space.", "Our own script averages the atoms' charges, and gives any maximum of the density on a bond between two like atoms of a non-metal or metalloid to those atoms.", "Electrons between the atoms, as in an electride, count as an atom's unless the density has a maximum there.", "The remaining notes are on the crystal's structure and ground state.", "r²SCAN can give a metal moments that are too large, or that the real one lacks, and can choose the wrong order."], "caution": "The crystal's structure or ground state is in some doubt; see the notes after the results.", "structure": {"cell": {"a": 5.958}, "sites": [["Ni", "4a", 0, 0, 0], ["Rh", "4c", 0.25, 0.25, 0.25], ["Pd", "4d", 0.75, 0.75, 0.75], ["Ga", "4b", 0.5, 0.5, 0.5]], "relaxed_in": "r²SCAN", "starting_structure": "a calculated one from the Alexandria database"}, "values": {"mean_charges_e": {"Ni": 0.25, "Rh": -0.46, "Pd": -0.42, "Ga": 0.64}, "mean_basin_volumes_Å3": {"Ni": 10.6, "Rh": 15.9, "Pd": 15.4, "Ga": 11.0}}, "ground_state": {"method": "r²SCAN", "program": "our DFT code", "energy_above_hull_meV_per_atom": 69, "magnetic_order": "ferromagnetic", "kind_of_order_is_decided_in_this_method": false}, "notes_on_the_results": {"notes": ["The remaining notes are on the crystal's structure and ground state.", "The magnetic order is undecided, since the lowest states are too close to rank with confidence.", "A non-collinear magnetic order, of which none was calculated, is likely to be lower."]}, "run_times": {"this_property": ["Our DFT code, r²SCAN single point with Bader charges (4 atoms, 16×16×16 k-mesh, spin-polarised): 64 s on 4 vCPUs (AMD EPYC)."]}}